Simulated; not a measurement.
{"defect": "a dangling bond on N, backed by two Al and one Ga", "passivant": "F", "place": "1.0 Å into the Al₀.₂₅Ga₀.₇₅N from interface 2, the N face, (000-1), of Al₀.₂₅Ga₀.₇₅N under SiO₂", "stack": "SiO₂ on the polar faces of Al₀.₂₅Ga₀.₇₅N", "series": ["one dangling bond's passivants (at H174, a dangling bond on N, backed by two Al and one Ga) in a stack of SiO₂ on the polar faces of Al₀.₂₅Ga₀.₇₅N, by the passivant", "F on the dangling bonds in a stack of SiO₂ on the polar faces of Al₀.₂₅Ga₀.₇₅N"], "model": "The clean cell has 266 atoms and is 11.5 × 11.5 Å in the plane. It repeats 12 Å of Al₀.₂₅Ga₀.₇₅N and 13 Å of amorphous SiO₂, with no vacuum. In the plane the Al₀.₂₅Ga₀.₇₅N has r²SCAN's lattice constant of GaN (a = 3.184 Å). About a quarter of each plane's cations are Al, at random, but its band edges are an ordered alloy's. The film is one small, fully bonded network of about 2.3 g/cm³, which stands in for the glass. Interface 1 has nine Ga–O and three Al–O bonds to the film. Interface 2 has seven N–Si and four N–Ga bonds to the film, with four Ga atoms in the film beside it. Both faces' bonding was chosen by counting electrons, to fill every bond and to offset the crystal's polarisation. The cell has one threefold Al atom and three threefold O atoms. The cell began with the bonds of a model of SiO₂ on the polar faces of GaN. That is one of 48 networks that were annealed by switching bonds under a model of springs, with six H atoms on chosen sorts of site. The learned potential PET-MAD relaxed the lowest, and r²SCAN chose among eight for a low energy, a clean gap, a small field in the channel and a usual density. The cell was aged until 47 anneals and pushes with PET-MAD proposed nothing that r²SCAN put 0.01 eV lower. r²SCAN then relaxed its atoms and its period. A real interface has many local structures, and this is only one.", "method": "Plane-wave PAW DFT in our DFT code, with waves that fade out about a cutoff of 510 eV and end at 561, the one k-point (¼, ¼, ¼) and 0.01 eV of Gaussian smearing. The meta-GGA r²SCAN and the screened hybrid HSE06 each relaxed all the atoms, at a fixed lattice. The learned potential PET-MAD, which knows no charge, relaxed 12 starts of the bare defect and 40 with the passivant, and proposed their forms. Rough neutral single points, and then the relaxed states' orbitals, suggested which charges could be stable with the Fermi level between about -0.9 and 5.3 eV on HSE06's scale below. No charge past ±4 was tried, nor past ±2 in a cell that differs from the clean one only by an O atom or an added H. r²SCAN relaxed the likeliest forms, and any that were built by rule, with the charge +1, 0 or −1 when bare and +2, +1, 0, −1 or −2 with the passivant. In each charge that the passivated one held, it also relaxed any new form among the lowest two that another learned potential found from those forms and 32 or more distortions. For the passivated defect that search had two rounds, whose starts and forms are counted together, repeats included. The second had more and other distortions, and handed up to twice as many forms to r²SCAN. HSE06 relaxed the lowest of them, and further starts. Each charge's lowest state was then solved again with a free spin and a search for lower electronic states. A charge counts only if it stays at the defect, and its periodic images are removed by this study's own solution of Komsa and Pasquarello's model for layered dielectrics. The single points are only of the charges that HSE06 holds. So small a cell can't show a shallow level. A layer's band edges are calculated apart, in the same functional on a k-mesh, and lined up by the potential at its inner atoms. They are the bulk material's, and lack a thin layer's confinement, though a monolayer's are those of the lone sheet. A crystal's have r²SCAN's shift from spin–orbit coupling, which nothing else has, and a glass's lie in the tails of its bands. No energy has vibrations or temperature.", "known_errors": "Against 10 measured activation energies of H₂'s reaction with dangling bonds and of the H's loss, with zero-point terms, HSE06 was 0.35 eV off on average (16% of their size). That missed our marks, but beat predicting no change between like cases. The others' mean misses were: HISS 0.36 eV (17%), r²SCAN 0.39 eV (18%). At the Si and Ge of a channel, its barriers counted from H₂ in the gas were on average 0.33 eV too low (21%), and its energies to free an H atom 0.48 eV too high (18%). Some of the measured barriers count from H₂ dissolved in the oxide, which could move that first error by 0.1 eV (6%) either way. Those are all in Si, SiGe, SiC or SiO₂, and no other material's, passivant's or step's energy was checked. r²SCAN's anharmonic X–H stretches were on average 2.6% from 12 measured ones, some of them on free surfaces. That failed our check, as it did no better between like cases than predicting no change. Against 10 measured levels of dangling bonds at Si and SiC under SiO₂, HSE06 was 0.58 eV off on average (28% of the gap). That failed our check, as it did no better between like cases than predicting no change. On Si its +1/0 levels were on average 0.31 eV too low (28%), and its 0/−1 levels 0.13 eV too high (12%). On SiC those of a C adatom over a second-layer C, which may not be the measured centre, were 2.01 eV too high (62%). On the hollow site, which was tried afterwards, its +1/0 level was 0.43 eV too low (13%), and its 0/−1 level 0.92 eV too high (28%). Against 46 measured levels of main-group defects in bulk crystals, placed in the middle of such stacks' channels, HSE06 gave a value for 43, and was 0.13 eV off on average (7% of the gap). That missed our marks, but beat predicting no change between like cases. Against 24 measured levels of transition metals placed likewise, HSE06 was 0.18 eV off on average (13% of the gap). That passed our check. Against 9 measured levels in insulators, which are less surely assigned, HSE06 gave a value for 7, and was 0.54 eV off on average (8% of the insulator's calculated gap), mostly too low. That missed our marks, but beat predicting no change between like cases. Against 36 measured valence offsets at insulators, HSE06 was 0.73 eV off on average (36% of their size), mostly too low. That missed our marks, but beat predicting no change between like cases. HSE06's isotropic hyperfine couplings were a median of 22% from 9 measured ones. That missed our marks, but beat predicting no change between like cases. This stack's HSE06 barrier for holes from Al₀.₂₅Ga₀.₇₅N into amorphous SiO₂, at its (0001) face, is 2.27 eV (70%) under one laboratory's measurement. A 4×4 k-mesh moved r²SCAN's formation energies of seven defects by up to 0.03 eV (about 1%) in a stack on Si that is 12 Å wide, and a Si vacancy's by 0.18 eV (about 5%) in one of 11 Å. The search for forms had one round unless the method says two, and it can miss a lower one, above all in a glass. After one round, a harder search put some charge over 0.1 eV lower in r²SCAN in 18 of 70 random defects, by 0.55 eV on average (19% of those formation energies) and up to 1.3. After two, a third round did so in 8 of 50 others, by 0.47 eV on average (23% of those formation energies) and up to 1.0. A state with fewer than two unpaired electrons had our DFT code's light search for lower electronic states, and its standard one lowered none of 180 such states. In 139 defects, VASP's r²SCAN levels on the same structures differed by 0.02 eV on average (0.8% of the first layer's HSE06 gap). In 73 cases drawn at random, a wider search from another seed found a passivated form over 0.1 eV lower in r²SCAN for 21, by up to 3.44 eV (74% of its binding energy). In 69 cases, VASP's r²SCAN binding energy on the same structures differed by 0.03 eV on average (0.5%).", "notes": ["The stack was built round an H atom at this site, so a larger passivant may have less room than one that was there as the insulator grew.", "In each charge the search preferred forms in which the passivant stays as a cap on that atom. One with other bonds can be lower.", "In HSE06's charge −1 the passivant has left the defect's own atoms, and bonds to Ga29 and Si192.", "In HSE06's charge −2 the passivant has left the defect's own atoms, and bonds to Ga29 and Si192.", "The lone interstitial: In HSE06's charge −1 it brings the new bonds Al79–F267, Al84–F267 and Ga87–F267. Charge +1 is lower in part of the gap, with holes in a new bond between two of the stack's anions beside the F.", "Where a charge has rebonded, that goes into its binding and reaction energies too.", "With the passivant: In HSE06's charge −1 and −2 every held start rebonded, so that the defect left the site at which it was made, or spread into the glass. A level to a charge that stayed includes that rearrangement, which needn't be undone when the carrier returns."], "conventions": "Edges, levels and orbitals count from each functional's own valence edge of Al₀.₂₅Ga₀.₇₅N, where that layer comes nearest to the bare defect, though a lone interstitial inside that layer counts from the edge at its own place. A built-in field makes that edge vary with depth, which moves any energy that changes the charge. A binding energy is what it takes to remove the passivant, and a reaction energy is negative where passivation gives energy off. An energy at an edge or at mid-gap has the Fermi level there in Al₀.₂₅Ga₀.₇₅N, and each defect in its lowest held charge. Atoms keep their numbers in the clean stack, added ones follow those, and z runs across the layers. Each near atom is at its periodic image nearest the defect, so a bond may cross the cell's edge. An IAO charge is an atom's charge in our DFT code's intrinsic atomic orbitals.", "band_edges_eV": {"HSE06": {"Al₀.₂₅Ga₀.₇₅N": {"valence": 0.0, "conduction": 3.72}, "amorphous SiO₂": {"valence": -0.88, "conduction": 6.59}}, "HISS": {"Al₀.₂₅Ga₀.₇₅N": {"valence": 0.0, "conduction": 4.6}, "amorphous SiO₂": {"valence": -1.09, "conduction": 7.45}}, "TASK": {"Al₀.₂₅Ga₀.₇₅N": {"valence": 0.0, "conduction": 3.68}, "amorphous SiO₂": {"valence": -0.72, "conduction": 7.78}}, "r²SCAN": {"Al₀.₂₅Ga₀.₇₅N": {"valence": 0.0, "conduction": 2.9}, "amorphous SiO₂": {"valence": -0.59, "conduction": 5.77}}, "G₀W₀ from HSE06, in the bulk crystal, on HSE06's scale, with no like correction to the defect's levels": {"known_error": "G₀W₀'s edges aren't shown to be better than the hybrids'. It has no vertex terms or vibrations, its gap of Si is 1.41 eV, or 26% over the 1.12 measured at room temperature, and a start from r²SCAN made seven crystals' gaps 6 to 15% narrower.", "Al₀.₂₅Ga₀.₇₅N": {"valence": -0.83, "conduction": 3.65}}}, "binding_energy_eV": {"against a free F atom": {"with both in charge 0": {"HSE06": 1.87, "HISS": 1.8, "r²SCAN": 2.01}, "with both in charge −1": {"HSE06": 1.75, "HISS": 1.92, "r²SCAN": 2.13}, "at the valence edge": {"HSE06": 1.87, "HISS": 1.8, "r²SCAN": 2.01}, "at mid-gap": {"HSE06": 1.79, "HISS": 1.92, "r²SCAN": 2.13}, "at the conduction edge": {"HSE06": 3.18, "HISS": 3.75, "r²SCAN": 3.26}}, "against interstitial F, as found at one place 4.8 Å into the Al₀.₂₅Ga₀.₇₅N": {"at the valence edge, with that as the fluoride ion": {"HSE06": 2.92, "r²SCAN": 2.15}, "at mid-gap, with that as the fluoride ion": {"HSE06": 0.99, "r²SCAN": 0.83}, "at the conduction edge, with that as the fluoride ion": {"HSE06": 0.52, "r²SCAN": 0.5}, "at the valence edge, with that in its lowest charge, which in HSE06 is +1": {"HSE06": 0.6, "r²SCAN": 1.06}}}, "reaction_energy_at_mid-gap_eV": {"exchanging atoms with F₂ molecules": {"HSE06": -1.01, "HISS": -1.27, "r²SCAN": -1.28}, "from HF, giving off 1/2 H₂": {"HSE06": 1.89, "HISS": 1.77, "r²SCAN": 1.54}}, "effect on the gap of Al₀.₂₅Ga₀.₇₅N": {"bare, it has a deep level in the gap; with the passivant, it has a deep level in the gap, with a charge that has rebonded": ["HSE06", "HISS", "TASK", "r²SCAN"]}, "lowest_held_charges_as_the_Fermi_level_rises_through_that_gap": {"bare": {"HSE06": ["0", "−1"], "HISS": ["0", "−1"], "TASK": ["0", "−1"], "r²SCAN": ["0", "−1"]}, "passivated": {"HSE06": ["0", "−1", "−2"], "HISS": ["0", "−1", "−2"], "TASK": ["0", "−1", "−2"], "r²SCAN": ["0", "−1", "−2"]}}, "charge_transition_levels_eV": {"bare": {"0/−1": {"HSE06": 1.78, "HISS": 2.23, "TASK": 1.32, "r²SCAN": 1.27}}, "passivated": {"0/−1": {"HSE06": 1.9, "HISS": 2.11, "TASK": 1.25, "r²SCAN": 1.15}, "−1/−2": {"HSE06": 2.28, "HISS": 2.77, "TASK": 1.84, "r²SCAN": 1.78}}}, "agreement_of_the_functionals": {"spread_of_the_binding_energy_at_mid-gap": "0.34 eV, or 19% of HSE06's binding energy", "all_give_the_reaction_with_the_elements_one_sign": true}, "bare_at_mid-gap_in_HSE06": [{"charge": "−1", "net_spin_moment_mu_B": 0, "atoms": [{"atom": "N15", "bonds_angstrom": {"Al22": 1.797, "Al30": 1.802, "Ga29": 1.847}, "bond_angles_degrees": [116.4, 119.0, 119.4], "iao_charge": -1.06, "iao_charge_in_the_clean_stack": -0.94}], "largest_move_of_a_host_atom_angstrom": {"within 5 Å": 0.22, "beyond": 0.06}, "localised_orbitals": [{"eV": 1.27, "spin": "both", "filling": 1.0, "share_on_the_near_atoms": 0.91, "largest_shares": {"N15": 0.63}}], "included_correction_for_periodic_images_eV": 0.12}], "passivated_in_HSE06": [{"charge": "0", "net_spin_moment_mu_B": 0, "atoms": [{"atom": "F267", "bonds_angstrom": {"N15": 1.443}, "iao_charge": -0.19}, {"atom": "N15", "bonds_angstrom": {"F267": 1.443, "Al22": 1.929, "Al30": 1.938, "Ga29": 1.974}, "bond_angles_degrees": [87.3, 109.2, 109.4, 112.4, 117.3, 117.7], "iao_charge": -0.51, "iao_charge_in_the_clean_stack": -0.94}], "new_bonds_angstrom": {"N15–F267": 1.44}, "largest_move_of_a_host_atom_angstrom": {"within 5 Å": 0.23, "beyond": 0.07}, "included_correction_for_periodic_images_eV": 0.0, "near_atoms_angstrom": {"F267": [-0.08, -0.16, -0.7], "N15": [0.08, 0.16, 0.7], "Ga29": [-0.39, -1.72, 1.08], "Al22": [1.9, 0.7, 1.02], "Al30": [-1.2, 1.52, 1.2], "O166": [-1.32, 1.73, -1.65], "O216": [2.05, 1.1, -1.45], "O164": [1.68, -1.52, -2.01], "N13": [-2.17, -2.16, 0.27], "N14": [-2.88, 0.98, 0.61], "Si208": [-2.71, 1.16, -1.17], "N6": [3.13, -0.54, 0.23], "Si179": [2.73, -0.39, -1.63], "O255": [-2.84, -0.38, -1.59], "N44": [-0.39, -1.66, 3.04], "N37": [1.91, 0.62, 2.95], "N45": [-1.21, 1.43, 3.07], "Ga60": [0.12, 0.14, 3.64], "O253": [-1.45, -2.25, -2.6]}}, {"charge": "−1", "net_spin_moment_mu_B": 1, "atoms": [{"atom": "F267", "bonds_angstrom": {"Si192": 1.842, "Ga29": 2.075}, "bond_angles_degrees": [104.0], "iao_charge": -0.51}, {"atom": "N15", "bonds_angstrom": {"Al22": 1.865, "Al30": 1.873, "Ga29": 1.945}, "bond_angles_degrees": [117.9, 118.6, 120.8], "iao_charge": -0.68, "iao_charge_in_the_clean_stack": -0.94}], "new_bonds_angstrom": {"Ga29–F267": 2.07, "Si192–F267": 1.84}, "largest_move_of_a_host_atom_angstrom": {"within 5 Å": 0.46, "beyond": 0.19}, "hirshfeld_spins": {"N15": 0.74}, "hyperfine_couplings_MHz": [{"atom": "N15", "isotope": "N-14", "isotropic": 29.3, "principal_values": [-10.7, -10.0, 108.7]}, {"atom": "F267", "isotope": "F-19", "isotropic": 25.5, "principal_values": [2.9, 3.9, 69.7]}, {"atom": "Al22", "isotope": "Al-27", "isotropic": -33.0, "principal_values": [-34.0, -33.7, -31.1]}, {"atom": "Al30", "isotope": "Al-27", "isotropic": -29.3, "principal_values": [-30.0, -29.9, -28.1]}], "localised_orbitals": [{"eV": 3.11, "spin": "down", "filling": 0.0, "share_on_the_near_atoms": 0.93, "largest_shares": {"N15": 0.68}}], "included_correction_for_periodic_images_eV": 0.14}, {"charge": "−2", "net_spin_moment_mu_B": 0, "atoms": [{"atom": "F267", "bonds_angstrom": {"Si192": 1.804, "Ga29": 2.12}, "bond_angles_degrees": [104.5], "iao_charge": -0.5}, {"atom": "N15", "bonds_angstrom": {"Al22": 1.798, "Al30": 1.802, "Ga29": 1.876, "Ga60": 2.335}, "bond_angles_degrees": [85.2, 89.0, 92.1, 119.3, 119.4, 121.2], "iao_charge": -1.06, "iao_charge_in_the_clean_stack": -0.94}], "new_bonds_angstrom": {"N15–Ga60": 2.33, "Ga29–F267": 2.12, "Si192–F267": 1.8}, "largest_move_of_a_host_atom_angstrom": {"within 5 Å": 0.51, "beyond": 0.19}, "localised_orbitals": [{"eV": 1.62, "spin": "both", "filling": 1.0, "share_on_the_near_atoms": 0.85, "largest_shares": {"N15": 0.57}}], "included_correction_for_periodic_images_eV": 0.47}], "charges_tried_and_not_held_with_the_passivant": {"r²SCAN": {"+2": "a hole lay in the stack's own filled states, wholly or in part", "+1": "a hole lay in the stack's own filled states, wholly or in part"}}, "run_times": ["r²SCAN relaxation in our DFT code, 27 runs (265 to 267 atoms): 43 to 642 s each on 16 vCPUs (AMD EPYC, AMD EPYC 9755, Intel Xeon).", "search of the defect's forms with the learned potential PET-MAD, 5 runs (265 to 267 atoms): 120 to 437 s each on 16 vCPUs (AMD EPYC, Intel Xeon).", "r²SCAN single point with a search for lower states in our DFT code, 9 runs (265 to 267 atoms): 146 to 716 s each on 16 vCPUs (AMD EPYC, Intel Xeon).", "r²SCAN rough single points on the proposed forms in our DFT code, 5 runs (265 to 267 atoms): 42 to 221 s each on 16 vCPUs (Intel Xeon).", "HSE06 relaxation in our DFT code, 4 runs (266 atoms): 18 to 29 s each on one H100.", "HSE06 single point with a search for lower states in our DFT code, 4 runs (265 to 266 atoms): 35 to 56 s each on one H200.", "HSE06 relaxation in our DFT code, 3 runs (265 to 267 atoms): 359 to 645 s each on 32 vCPUs (AMD EPYC, Intel Xeon).", "HSE06 relaxation in our DFT code, 6 runs (265 to 267 atoms): 611 to 2,040 s each on 16 vCPUs (AMD EPYC, Intel Xeon, Intel Xeon Platinum 8488C).", "HISS single point with a search for lower states in our DFT code, 2 runs (265 atoms): 50 to 69 s each on one H200.", "HISS single point with a search for lower states in our DFT code, 4 runs (266 atoms): 64 to 92 s each on one H100.", "TASK single point with a search for lower states in our DFT code, 3 runs (265 to 266 atoms): 122 to 253 s each on 16 vCPUs (AMD EPYC).", "r²SCAN relaxation in our DFT code, 9 runs (266 atoms): 11 to 31 s each on one H100.", "relaxations with a learned potential, and not DFT, 12 runs (266 to 267 atoms): 6 to 14 s each on one shared H100.", "r²SCAN single point with a search for lower states in our DFT code, 3 runs (266 atoms): 13 to 17 s each on one H100.", "HSE06 single point with a search for lower states in our DFT code, 3 runs (266 atoms): 37 to 43 s each on one H100.", "TASK single point with a search for lower states in our DFT code, 3 runs (266 atoms): 13 to 18 s each on one H100.", "HSE06 single point with a search for lower states in our DFT code, 3 runs (267 atoms): 774 to 1,948 s each on 32 vCPUs (AMD EPYC, Intel Xeon)."]}